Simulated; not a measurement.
{"formula": "Ca3(SeO3)2I2", "space_group": "C2/c", "property": "relaxed structure and formation energy", "method": {"name": "r²SCAN", "program": "dft", "known_error": "On oxides and halides in our tests, it missed measured formation enthalpies by 0.07 eV per atom and volumes by 1% on average. Its competing phases and elements may have used any of our builds. Put on one zero, their energies agreed within 0.13 meV per atom in nine of ten, but about one magnetic run in fifty ended in another state."}, "notes": ["A learned potential took the relaxation's first steps, and DFT finished it. No distortion of lower symmetry was looked for, except any that an order of spins or orbitals brings, so the crystal may be unstable against one.", "The values with spin–orbit coupling rest on a further run, with no atom moved. All the others leave it out.", "The hull is built from a list of measured and predicted phases of these elements, in the same method. Most of those were relaxed by a learned potential and then loosely by DFT, which in a few left the potential's cell as it was.", "A label such as Ca1 counts that element's sites, in the structure's order.", "The formation energy is relative to fcc Ca, trigonal Se, solid I₂ and O₂ molecules.", "Our list of phases has no other structure of this formula, so none was compared.", "The gap in r²SCAN is typically 20 to 30% too narrow, by our tests.", "With spin–orbit coupling a gap in r²SCAN is usually too narrow, so it needn't be nearer the real one than the gap without."], "caution": "Some of these results are doubtful; see the notes after them.", "values": {"formation_energy_eV_per_atom": -2.014, "energy_above_hull_meV_per_atom": 0, "cohesive_energy_eV_per_atom": 4.39, "band_gap_eV": 4.0, "gap_is_direct": false, "least_direct_gap_eV": 4.1, "density_g_per_cm3": 4.17, "volume_Å3_per_atom": 19.25, "magnetic_order": "none", "formation_energy_with_spin_orbit_eV_per_atom": -2.009, "band_gap_with_spin_orbit_eV": 3.87, "least_direct_gap_with_spin_orbit_eV": 3.99, "dimensions_of_bonding": 3, "is_polar": false, "nearest_neighbours_Å": {"Se–O": 1.67, "Ca–O": 2.32, "Ca–I": 3.21}, "neighbours": {"Ca1": "6 O (2 at 2.45, 2 at 2.52 and 2 at 2.53 Å) and 2 I at 3.31 Å", "Ca2": "5 O at 2.32 to 2.56 Å and 3 I (1 at 3.21 and 2 at 3.46 Å) [CaO₅I₃ square antiprism]", "Se": "3 O (1 at 1.67, 1 at 1.73 and 1 at 1.74 Å) [SeO₃ trigonal pyramid]", "I": "4 Ca (1 at 3.21, 1 at 3.31 and 2 at 3.46 Å)", "O1": "1 Se at 1.67 Å and 2 Ca at 2.32 and 2.53 Å", "O2 and O3": "1 Se at 1.73 to 1.74 Å and 3 Ca at 2.34 to 2.56 Å"}, "shortest_distances_of_other_pairs_Å": {"Ca–Se": 3.24, "Ca–Ca": 3.77}, "lowest_mixture_of_other_formulas": [{"formula": "CaSeO3", "space_group": "P2_1/c", "share_of_atoms": 0.769, "formation_energy_eV_per_atom": -2.038, "structure_is_from": "the Materials Project"}, {"formula": "CaI2", "space_group": "P-3m1", "share_of_atoms": 0.231, "formation_energy_eV_per_atom": -1.866, "structure_is_from": "the Materials Project"}], "energy_above_that_mixture_meV_per_atom": -16}, "structure": {"cell": {"a": 12.612, "b": 5.514, "c": 14.44, "beta": 94.48}, "sites": [["Ca", "4e", 0, 0.0788, 0.25], ["Ca", "8f", 0.2133, 0.481, 0.837], ["Se", "8f", 0.0927, 0.4791, 0.6302], ["I", "8f", 0.1456, 0.0088, 0.9479], ["O", "8f", 0.0321, 0.4578, 0.3463], ["O", "8f", 0.13, 0.2336, 0.6999], ["O", "8f", 0.1548, 0.2941, 0.1991]], "relaxed_in": "r²SCAN", "before_relaxation": {"source": "a guess, made by putting other elements into another crystal's structure, and relaxing or resizing it with learned potentials", "space_group": "C2/c", "cell": {"a": 12.626, "b": 5.5, "c": 14.37, "beta": 94.12}, "sites": [["Ca", "4e", 0, 0.0786, 0.25], ["Ca", "8f", 0.2134, 0.4824, 0.8377], ["Se", "8f", 0.093, 0.4789, 0.6289], ["I", "8f", 0.145, 0.0074, 0.9469], ["O", "8f", 0.0317, 0.4596, 0.3462], ["O", "8f", 0.1308, 0.2332, 0.699], ["O", "8f", 0.1546, 0.2942, 0.1986]]}}, "notes_on_the_results": {"notes": ["Through its 2 I and 6 O, Ca1 shares faces with 2 Ca, edges with 4 Ca and 2 Se, and corners with 2 Ca and 2 Se. Through its 3 I and 5 O, Ca2 shares a face with 1 Ca, edges with 6 Ca and 1 Se, and corners with 3 Ca and 3 Se. Through its 3 O, Se shares edges with 2 Ca, and corners with 4 Ca.", "The relaxed crystal is itself among the listed phases, one built by analogy with a form of Pb₃Se₂I₂O₆.", "No moments survive from a start with parallel spins.", "The band gap is indirect, from Γ to a point near k = (1, 0.4, 0). The least direct gap lies at a point near k = (0, 0.56, 0). Here k is in the reciprocal axes of the conventional cell.", "Its band edges weren't searched for again with spin–orbit coupling, so its gap with that may be too wide."]}, "run_times": {"relaxation_and_ground_state": ["The learned potential PET-MAD, first guess at the structure, which DFT may not use (26 atoms): 13 s on 4 vCPUs (AMD EPYC).", "r²SCAN single point, 2 runs (26 atoms): 15 s (24 k-points, spin-polarised) and 25 s (80 k-points) on 16 vCPUs (Intel Xeon).", "r²SCAN single point (26 atoms, 15 k-points): 13 s on 4 vCPUs (Intel Xeon).", "r²SCAN relaxation (26 atoms, 24 k-points, 5 steps): 22 s on 16 vCPUs (Intel Xeon).", "r²SCAN single point with band energies, 2 runs (26 atoms, 24 k-points): 12 s (bands at 15 k-points) and 35 s (bands at 64 k-points) on 16 vCPUs (Intel Xeon).", "r²SCAN+SOC single point with band energies (26 atoms, 15 k-points, bands at 12 k-points): 29 s on 16 vCPUs (Intel Xeon).", "Together these used 39 vCPU-minutes."]}}